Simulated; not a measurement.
{"formula": "TaVO4", "space_group": "Cmmm", "property": "magnetic ground state among collinear orders", "method": {"name": "r²SCAN+U (U = 1 eV on V)", "program": "dft", "known_error": "On oxides and halides with a U in our tests, it told rightly whether a magnet has a net moment or is an antiferromagnet in 158 of 184, missed measured ordered moments by 0.3 μB on average, and gave an order to 10 of 11 that really have none. Its competing phases and elements may have used one too. Put on one zero, their energies agreed within 0.13 meV per atom in nine of ten, but about one magnetic run in fifty ended in another state."}, "notes": ["The moments are spins alone, and a site's is that within a sphere whose radius is about 0.4 of its atom's shortest bond.", "The values with spin–orbit coupling rest on a further run, with no atom moved and the spins started along c. All the others leave it out.", "In our tests on oxides, the gap in r²SCAN with a U missed measured ones by 0.5 eV on average, and was about as often too wide as too narrow.", "With a U, an order of the d orbitals can distort a crystal far more than it really does."], "caution": "Some of these results are doubtful; see the notes after them.", "values": {"magnetic_order": "antiferromagnetic", "kind_of_order_is_decided_in_this_method": true, "net_moment_μB_per_formula_unit": 0.0, "site_moments_μB": {"V": [1.54, -1.54]}, "with_spin_orbit": {"sizes_of_spin_moments_μB": {"V": 1.54}}, "without_it_on_the_same_k_points": {"sizes_of_spin_moments_μB": {"V": 1.54}}, "list_of_orders": [{"order": "the ground state's order (spins opposed in none of the V–V pairs at 3.06 Å, half at 4.67 Å and half at 5.58 Å)", "energy_meV_per_magnetic_atom": -5.8}, {"order": "parallel spins", "energy_meV_per_magnetic_atom": 0}, {"order": "spins opposed in none of the V–V pairs at 3.06 Å, all at 4.67 Å and all at 5.58 Å", "energy_meV_per_magnetic_atom": 1.3}, {"order": "spins opposed in half of the V–V pairs at 3.06 Å, half at 4.67 Å and half at 5.58 Å", "energy_meV_per_magnetic_atom": 2.7}, {"order": "spins opposed in all of the V–V pairs at 3.06 Å, all at 4.67 Å and none at 5.58 Å", "energy_meV_per_magnetic_atom": 8.7}]}, "structure": {"cell": {"a": 6.534, "b": 6.668, "c": 3.062}, "sites": [["Ta", "2a", 0, 0, 0], ["V", "2c", 0.5, 0, 0.5], ["O", "4g", 0.3003, 0, 0], ["O", "4j", 0, 0.193, 0.5]], "relaxed_in": "r²SCAN+U (U = 1 eV on V)", "starting_structure": "a calculated one from the Materials Project"}, "ground_state": {"method": "r²SCAN+U", "program": "dft", "energy_above_hull_meV_per_atom": 39}, "notes_on_the_results": {"notes": ["By their coarse meshes of k-points, the list's energies can be several meV off.", "The crystal's relaxation began in space group C2/m with 24 atoms in the primitive cell, and ended within 0.03 Å of the higher symmetry of space group Cmmm.", "The crystal lies 39 meV per atom above another structure of this formula, one from the Materials Project in space group I4_1md.", "Spins are parallel out to 3.06 Å, and opposed in all of the V–V pairs at 4.66 Å and in none at 4.68 Å. The spins form alternating (110) layers, 4.7 Å apart.", "This is the lowest state found from 11 collinear starts. The list's distances and energies, per V, are from rougher runs with fewer k-points, on the structure relaxed from parallel spins. With the two compared states relaxed and with the full k-points, this state lies 5.9 meV per V below parallel spins. The list leaves out further states, from +4.6 up.", "The electrons with a U may settle in several states, and this is the lowest that a search found in this cell. The orbitals with a U have less symmetry than the starting structure, and the atoms were free to follow. A run that starts from free atoms' orbitals, with high parallel spins, ends instead in another insulating state. That lies 3 meV per atom above the lowest state that a search of the orbitals finds, with both on a starting guess that a learned potential had relaxed and DFT hadn't."]}}